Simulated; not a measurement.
{"formula": "Ag4SbSe", "space_group": "P4/mmm", "property": "Bader charges", "method": {"name": "r²SCAN, with Bader's analysis of the density", "program": "our DFT code", "known_error": "In our tests on over 100 crystals, our DFT code's and VASP's mean charges of an element differed by 0.01 e in the median, and by about 0.3 e at most, in perchlorates, where our DFT code's match a calculation with all the electrons."}, "notes": ["A Bader charge is not an oxidation state: in a salt it's usually smaller, and in an alloy it also counts how the atoms share the space.", "Our own script averages the atoms' charges, and gives any maximum of the density on a bond between two like atoms of a non-metal or metalloid to those atoms.", "Electrons between the atoms, as in an electride, count as an atom's unless the density has a maximum there.", "The values leave out spin–orbit coupling."], "values": {"mean_charges_e": {"Ag": 0.16, "Sb": 0.02, "Se": -0.65}, "mean_basin_volumes_Å3": {"Ag": 20.9, "Sb": 25.9, "Se": 24.5}}, "structure": {"cell": {"a": 4.247, "c": 7.42}, "sites": [["Ag", "4i", 0, 0.5, 0.2544], ["Sb", "1a", 0, 0, 0], ["Se", "1d", 0.5, 0.5, 0.5]], "relaxed_in": "r²SCAN", "starting_structure": "a calculated one from the Alexandria database"}, "ground_state": {"method": "r²SCAN", "program": "our DFT code", "energy_above_hull_meV_per_atom": 87, "magnetic_order": "none"}, "run_times": {"this_property": ["Our DFT code, r²SCAN single point with Bader charges (6 atoms, 640 k-points): 28 s on 4 vCPUs (Intel Xeon)."]}}